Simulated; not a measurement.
{"formula": "CuCdAlTe3", "space_group": "Cm", "property": "point defect", "of": {"defect": "F on Te's site", "site": ["Te", "2a", 0.8347, 0, 0.606]}, "method": {"name": "HSE06 supercell at one k-point, with the atoms held where r²SCAN+rVV10 left them after a search in PBEsol, and corrected for its size", "program": "VASP 6.6.1, with our DFT code for the band gap and the permittivities, our DFT code for the step to the valence-band top, and pydefect 0.10.1 for the correction", "known_error": "Twenty donors' levels were 0.13 eV from measured ones on average, but the eight deeper than 0.1 eV were 0.3 off and the worst 1.2. Any check of this hybrid's levels against measurement, here or in the notes, used r²SCAN's step from the supercell's highest filled level to the valence-band top. None was repeated with the hybrid's own step, which is used here. That step is calculated in our DFT code, and is taken to be the same in VASP."}, "notes": ["Charges from +1 to −3 were calculated, in a supercell of 48 atoms whose images lie 10.7 Å apart. There, at one mean-value k-point, away from Γ, VASP relaxed 22 defect structures with PBEsol, and then, with r²SCAN+rVV10, the best at each charge that the defect held. A relaxation stops, often at its first step in the second functional, once it is predicted to gain under 4 meV more in the first or 8 meV in the second, and that gain is counted. One that runs out of steps may have up to 50 meV left. The size correction (after Kumagai and Oba) uses a static permittivity of 10.5 to 10.7 by axis. Of three sites it is on the one that is lowest at a charge of +1, by 0.07 and 0.44 eV in PBEsol. Its other charges were started only there, and on another site its levels may differ.", "Only the nearest neighbours are listed, so longer bonds may be left out.", "The remaining notes are on the crystal's structure and ground state.", "r²SCAN+rVV10 puts Cu's and Ag's filled d levels too high, so such a compound's gap is typically 0.6 to 1.1 eV too narrow, and can close."], "structure": {"cell": {"a": 14.451, "b": 4.342, "c": 6.21, "beta": 115.33}, "sites": [["Cu", "2a", 0, 0, 0], ["Cd", "2a", 0.3326, 0, 0.3168], ["Al", "2a", 0.6598, 0, 0.6341], ["Te", "2a", 0.1513, 0, 0.8802], ["Te", "2a", 0.5046, 0, 0.2199], ["Te", "2a", 0.8347, 0, 0.606]], "relaxed_in": "r²SCAN+rVV10", "starting_structure": "a calculated one, made by putting other elements into a structure from the Materials Project or the Crystallography Open Database and relaxing it with the learned potential PET-OMat"}, "values": {"host_band_gap_eV": 1.51, "stable_charges": [1, -1], "transition_levels": [{"charges": "+1/-1", "above_valence_band_eV": 0.76, "below_conduction_band_eV": 0.75}]}, "ground_state": {"method": "r²SCAN+rVV10", "program": "our DFT code", "energy_above_hull_meV_per_atom": 16, "magnetic_order": "none"}, "notes_on_the_results": {"notes": ["VASP then ran HSE06 on four of the defect's structures and on the perfect cell, with the atoms held. Those are the states that were stable in r²SCAN or might become so, and the hybrid hasn't tested any other charge. The valence-band top is the perfect cell's highest level, moved by HSE06's own step from its k-point to the true top, and the gap of 1.5 eV is HSE06's by our DFT code. These values leave out spin–orbit coupling, which narrows the ground state's gap by 0.10 eV. The step from the perfect cell's highest filled level to the valence-band top is 0.51 eV, by two HSE06 runs in our DFT code on r²SCAN+rVV10's structures: the perfect supercell at its one k-point, and the crystal's own cell on a k-mesh. Having only one k-point shifts that level, usually downwards through the exact exchange, and counting the step from it cancels that error.", "As the Fermi level rises through the gap, the defect's charge goes from +1 to −1. (+1/−1) lies 0.76 eV above the valence-band top and 0.75 eV below the conduction-band bottom. It takes more than one electron at once (negative U), and there the charge 0 lies 0.23 eV higher.", "Counting from the valence-band top, the study from r²SCAN+rVV10's energies, in the same gap, has (+1/−1) at 0.64 eV.", "At a charge of +1, it has 1 Al at 1.69 Å, where Te had 1 Cu at 2.59 Å, 1 Al at 2.61 Å and 2 Cd at 2.81 Å (of which 1 Cu is now 3.85 Å away and 2 Cd are now 3.31 to 3.39 Å away), and lies 0.9 Å off the site. At a charge of −1, it has 1 Al at 1.68 Å and 1 Cd at 3.01 Å, where Te had 1 Cu at 2.59 Å, 1 Al at 2.61 Å and 2 Cd at 2.81 Å (of which 1 Cu is now 3.32 Å away and 1 Cd is now 3.06 Å away), and lies 1.2 Å off the site, and 2 Cd atoms have moved 0.8 to 0.9 Å towards the defect's site."]}, "run_times": {"this_property": ["Our DFT code, r²SCAN single point, 2 runs (6 atoms): 11 s (48 k-points) and 22 s (243 k-points) on 4 vCPUs (AMD EPYC).", "Our DFT code, r²SCAN single point with band energies, 3 runs (6 atoms): from 10 s (48 k-points, bands at 5 k-points) to 23 s (48 k-points, bands at 110 k-points) on 4 vCPUs (AMD EPYC), summing to 46 s.", "Our DFT code, HSE06 single point with band energies (6 atoms, 72 k-points, bands at 1 k-point): 59 s on 16 vCPUs (AMD EPYC).", "Our DFT code, r²SCAN DFPT Γ-point phonons, permittivity and Born charges with their ground state (6 atoms, 135 k-points, further k-points of its own for the field's response): 52 s on 16 vCPUs (AMD EPYC).", "pydefect, finite-size charge corrections, 28 runs: 2 to 3 s each on 4 vCPUs, summing to 59 s.", "Our DFT code, HSE06 single point of the perfect supercell for the step to the valence-band top (48 atoms, 1 k-point): 67 s on 16 vCPUs (Intel Xeon).", "Our DFT code, HSE06 single point with band edges for the step to the valence-band top (6 atoms, 120 k-points): 40 s on 16 vCPUs (Intel Xeon).", "Its runs, timed or not, include those on the perfect crystal, and the semilocal search for the defect's structures."]}}